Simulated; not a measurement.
{"formula": "Ta6PtSb", "space_group": "Pm-3", "property": "Mössbauer parameters", "of": {"nucleus": "121Sb"}, "method": {"name": "r²SCAN", "program": "dft", "known_error": "In our tests its isomer shifts missed 16 measured ones by 0.5 mm/s on average, and its quadrupole couplings missed 83 measured ones of various elements, three of them Sb's, by 10% in the median."}, "notes": ["The parameters are for atoms at rest. Velocities are for the γ ray of 37.13 keV.", "The hyperfine field rests on the calculated magnetic order, leaves out its orbital and dipolar parts, and isn't given as a value. At Sb in Pd₂MnSb it was 15% too large (Phys. Rev. C 13, OSTI 7362589).", "The isomer shift is against InSb, from the density at the nucleus by a straight line that is fitted to the measured shifts of 16 sites. In our tests that line put InSb itself at +0.47 mm/s, and not at zero. How well it ranks similar crystals hasn't been tested.", "The values leave out spin–orbit coupling."], "caution": "The crystal's structure or ground state is in some doubt; see the notes after the results.", "structure": {"cell": {"a": 5.224}, "sites": [["Ta", "6f", 0.2473, 0, 0.5], ["Pt", "1a", 0, 0, 0], ["Sb", "1b", 0.5, 0.5, 0.5]], "relaxed_in": "r²SCAN", "starting_structure": "a calculated one, made by putting other elements into a structure from the Materials Project or the Crystallography Open Database and relaxing it with the learned potential PET-OMat"}, "values": {"sites": {"Sb": {"isomer_shift_mm_per_s": 3.54, "quadrupole_coupling_mm_per_s": 0, "contact_hyperfine_field_T": null}}}, "ground_state": {"method": "r²SCAN", "program": "dft", "energy_above_hull_meV_per_atom": 76, "magnetic_order": "ferromagnetic", "kind_of_order_is_decided_in_this_method": false}, "notes_on_the_results": {"notes": ["At Sb the calculation gives a contact hyperfine field of −4.6 T, counted as positive along the crystal's net spin moment.", "By Löwdin's projections, Sb's valence shell holds 1.38 s and 3.50 p electrons. These counts move charge from anions to cations, so they compare only between sites with like neighbours, and to about 0.03 electron. In a few test crystals an s electron was worth about −19 mm/s of shift, and a p electron +1.", "The remaining notes are on the crystal's structure and ground state.", "The magnetic order is undecided, since the lowest states are too close to rank with confidence. DFT often gives a metal weak moments that the real one lacks, so this one's may not be real."]}, "run_times": {"this_property": ["r²SCAN single point with electric field gradients, 2 runs (8 atoms, spin-polarised): 40 s (1,372 k-points) and 46 s (2,662 k-points) on 16 vCPUs (Intel Xeon).", "r²SCAN single point (8 atoms, 686 k-points, spin-polarised): 63 s on 4 vCPUs (Intel Xeon).", "Together these used 27 vCPU-minutes."]}}